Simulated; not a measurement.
{"property": "core-level binding energies and their shifts (XPS)", "surface": "hydroxylated monoclinic ZrO₂(001), with 7.5 bridging OH per nm²", "species": "What this step leaves on the surface.", "step": "Co-reactant's ligand exchange, on hydroxylated monoclinic ZrO₂(001), with 7.5 bridging OH per nm²: first HfCp(NMe₂)₃ binds at O–H and loses NMe₂ as HNMe₂; and in this step H₂O replaces the grafted group's NMe₂ with OH, releasing HNMe₂", "equation": "O–Hf(C₅H₅)(NMe₂)₂* + H₂O → O–Hf(C₅H₅)(NMe₂)(OH)* + HNMe₂", "notation": "A star marks what is bound to the surface. The atoms before a grafted atom count the surface's hydrogens that its ligands have taken, and it may be bonded to more. Cp is cyclopentadienyl and NMe₂ is dimethylamido.", "molecules": ["HfCp(NMe₂)₃, (cyclopentadienyl)tris(dimethylamido)hafnium", "H₂O, water", "HNMe₂, dimethylamine"], "structure_from": "r²SCAN+rVV10 in our DFT code relaxed it, after a search with a learned potential. In that functional the step's energy is -1.15 eV, where a negative one is downhill. That doesn't show that the step occurs, and the product may have lower forms.", "series": ["Core levels after a step on several surfaces: first HfCp(NMe₂)₃ binds at X–H and loses NMe₂ as HNMe₂; and in this step H₂O replaces the grafted group's NMe₂ with OH, releasing HNMe₂, changing the surface", "Core levels after a step on hydroxylated monoclinic ZrO₂(001), with 7.5 bridging OH per nm²: first M(C₅H₅)(NMe₂)₃ binds at O–H and loses NMe₂ as HNMe₂; and in this step H₂O replaces the grafted group's NMe₂ with OH, releasing HNMe₂, changing the central atom M", "Core levels after a step on hydroxylated monoclinic ZrO₂(001), with 7.5 bridging OH per nm²: first a precursor of Hf binds at O–H and loses NMe₂ as HNMe₂; and in this step H₂O replaces the grafted group's NMe₂ with OH, releasing HNMe₂, changing the rest of the precursor"], "slab": "The slab was cut from the bulk crystal, with 4 trilayers, of which the lowest is held. Water was split on it, at places that were sought with the learned potential PET-MAD and ranked in r²SCAN+rVV10. Its back has the same ending, which is held too. Here its cell has 73 O, 32 Zr, 27 H, Hf, 7 C and N in all, on 1.07 nm², which makes 0.93 of the added species per nm².", "definition": "A binding energy is the energy that takes one electron out of that atom's core shell, with the other electrons relaxed and the nuclei held, as in the main line of an X-ray photoelectron spectrum (XPS). It counts from the clean face's vacuum level, with the substrate's own lines held where they are on the clean face, as spectra are aligned in practice. A measured spectrum counts from the sample's Fermi level, and so lies several eV lower, so it's the distances between the lines here, the substrate's included, that compare with one. A shift is this line less the other, so that a positive one is a higher binding energy. Its initial-state part is the change in the depth of the shell's Kohn–Sham level without a hole, and its final-state part is the rest, which is negative where the hole is better screened. Satellites, multiplets and vibrations are left out.", "method": "Plane-wave PAW DFT in VASP 6.6.1, in r²SCAN, HSE06 and PBEsol, all on that one structure, with a cutoff of 450 eV, real-space projectors, Gaussian smearing of 0.05 eV, the Γ point, and the Coulomb kernel cut off across the vacuum. The PAW files are O, Zr_sv, H, Hf_sv_GW, C and N_GW. Each energy is the difference of two self-consistent total energies, with and without the hole (ΔSCF). The hole is spherical and has no spin, and the rest of the core is frozen. The runs have no spin. The electron leaves the slab. Our own classical correction turns the thin slab, with a hole in every cell, into a thick solid with one hole. It treats the hole as a charge in a layered dielectric (after Komsa and Pasquarello, Phys. Rev. Lett. 110, 095505, 2013), whose permittivity is the slab's own answer to a field in r²SCAN. With a hole the bands' fillings are held, with few or no empty bands, so VASP's warnings of too few bands and of their order are expected. The energy is minimised until a step gains under 3 meV, or for at most 16 steps (twice, if those still gain over 30), in PBEsol from the ground state's orbitals, and then in each other functional from the last one's. That aims at the state which grows out of the ground state, though where the hole pulls an empty level down, electrons can drift into it. Charges are Bader's, from critic2, and count the hole's own. They're only a rough guide to a shift, since a hole makes its atom's basin swell, and the border between two atoms of one element moves easily. So a species' gain of Bader electrons overstates what the hole draws from the slab, most of all where its atom is bonded to the surface. A bond here is a distance within about 0.4 Å of the sum of two covalent radii.", "scale": "The calculation gives only differences, so each functional is made to match one measured line of each element, which no shift depends on: Hf 4f7/2 at 14.2 eV from the Fermi level in hafnium (as given by the X-Ray Data Booklet), with HSE06 made to match r²SCAN on HfCl4 gas instead; O 1s at 539.9 eV in H2O gas (as given by Ozaki et al., 2016); N 1s at 405.52 eV in NH3 gas (as given by Jana and Herbert, 2023); C 1s at 290.84 eV in CH4 gas (as given by Wang and Chong, 2025); Zr 3d5/2 at 178.8 eV from the Fermi level in zirconium (as given by the X-Ray Data Booklet), with HSE06 made to match r²SCAN on ZrCl4 gas instead. ", "known_errors": "Our lab check was on OH, water and small molecules on oxides, half of them on TiO₂. r²SCAN missed 14 measured shifts between two lines of one element in one sample by 0.30 eV on average, or 11% of their mean size (HSE06 by 0.31 eV and PBEsol by 0.29 eV), and by 1.1 at most, and had the right sign in 14 of the 14 of 0.2 eV or more. It missed 4 distances between lines of unlike elements by 0.34 eV on average, or 0.16% (HSE06 by 0.26 eV and PBEsol by 0.53 eV), and by 0.5 at most. That met our own marks. It had no case like this one, with such a species on this sort of substrate, so these values' errors may be larger. A transition metal's own line in a compound is less sure: r²SCAN missed 6 measured shifts of Ti, Cr, Fe and Co between gases by 0.45 eV on average, or 18% (HSE06 by 0.30 eV). The scale of Hf and Zr is set in a metallic crystal, and carries over to other materials less well. On such scales r²SCAN's binding energies of gases were off from measurements by -0.1 to +0.1 eV for Sn, -1.2 to -0.3 eV for Ti, -1.1 to -0.3 eV for Cr, +0.3 to +0.4 eV for Fe and +0.2 to +0.9 eV for Co (at most 0.3%), and no other element was tested. A distance between such a line and another element's has that error too, and shifts between like compounds should be surer. On the molecules by which we chose the PAW files, r²SCAN's shifts differed on average from those of all-electron PySCF, whose whole core relaxes, by 0.04 eV for Hf (2%; 3 molecules; 0.25 eV in the final-state part alone), 0.03 eV for O (2%; 8 molecules; 0.05 eV in the final-state part alone), 0.04 eV for N (1%; 8 molecules; 0.02 eV in the final-state part alone), 0.05 eV for C (1%; 10 molecules; 0.03 eV in the final-state part alone) and 0.05 eV for Zr (2%; 4 molecules; 0.05 eV in the final-state part alone). In tests on a few insulators and semiconductors, a line moved by 0.03 eV on average and 0.16 at most with the holes twice as far apart, at the same coverage (21 holes, in PBEsol); by 0.03 eV on average and 0.10 at most with a thicker slab (9 holes, in PBEsol); by 0.01 eV on average and 0.08 at most with a finer k-mesh (15 holes, in PBEsol); by 0.03 eV on average and 0.13 at most with a cutoff of 600 eV and exact projectors (9 holes, in r²SCAN). Between our thin slabs of one compound, the distance of the substrate's own lines from each other varies by up to about 0.4 eV (0.7 in SrTiO₃). No shift of a surface species from a free molecule was checked against measurements, and such a one also has the error of the face's vacuum level. The lines are for this coverage, and include the field of the species in the other cells. In three PBEsol tests outside metals, a quarter of the coverage moved a line by 0.14 to 0.37 eV, or 14 to 27% of the species' change to the vacuum level. A line also depends on its structure: bonds 0.02 Å shorter moved one molecule's Hf 4f by 0.22 eV.", "substrate": {"about": "Its own lines are of a hole on one atom near the clean slab's middle, which is only 5 Å under its outermost atoms, moved by their initial-state shifts to the mean of that element's atoms there.", "binding_energy_eV": {"Zr 3d5/2": {"r²SCAN": 186.62, "HSE06": 186.68, "PBEsol": 186.25}, "O 1s": {"r²SCAN": 535.02, "HSE06": 535.05, "PBEsol": 535.13}}, "standard_deviation_of_those_atoms'_levels_in_r²SCAN_eV": {"Zr": 0.03, "O": 0.14}, "electronic_permittivity_in_the_slab's_middle_in_r²SCAN": 4.6, "change_of_the_vacuum_level_from_the_clean_face's_in_r²SCAN_eV": -0.38}, "lines": [{"line": "Hf 4f7/2", "atom": "Hf1", "which_is": "Hf in C7H12HfNO, bonded to O, N and 5 C, and to 3 O of the surface", "atoms_like_it_with_itself": 1, "bond_lengths_ang": {"O": [2.07], "N": [2.2], "C": [2.54, 2.56, 2.56, 2.57, 2.58], "surface O": [2.11, 2.19, 2.26]}, "height_over_the_clean_face's_outermost_heavy_atom_ang": 1.1, "binding_energy_eV": {"r²SCAN": 21.47, "HSE06": 21.43, "PBEsol": 21.13}, "shifts": [{"from": "free HfCp(NMe2)3's Hf bonded to 3 N and 5 C", "eV": {"r²SCAN": 1.02, "HSE06": 1.05, "PBEsol": 0.95}, "initial-state_part_in_r²SCAN_eV": 1.84, "final-state_part_in_r²SCAN_eV": -0.82}], "in_r²SCAN": {"bader_charge_without_and_with_the_hole_e": [2.51, 2.53], "species'_gain_of_bader_electrons_with_the_hole": 0.34, "correction_for_the_hole's_images_already_included_eV": 3.45}}, {"line": "O 1s", "atom": "O2", "which_is": "O in C7H12HfNO, bonded to H and Hf, and to Zr of the surface", "atoms_like_it_with_itself": 1, "bond_lengths_ang": {"H": [0.96], "Hf": [2.07], "surface Zr": [2.27]}, "height_over_the_clean_face's_outermost_heavy_atom_ang": 0.8, "binding_energy_eV": {"r²SCAN": 536.81, "HSE06": 536.81, "PBEsol": 536.82}, "shifts": [{"from": "the substrate's own line", "eV": {"r²SCAN": 1.79, "HSE06": 1.76, "PBEsol": 1.69}, "initial-state_part_in_r²SCAN_eV": 0.64, "final-state_part_in_r²SCAN_eV": 1.15}, {"from": "free H2O's O bonded to 2 H", "eV": {"r²SCAN": -3.09, "HSE06": -3.09, "PBEsol": -3.08}, "initial-state_part_in_r²SCAN_eV": 0.28, "final-state_part_in_r²SCAN_eV": -3.37}], "in_r²SCAN": {"bader_charge_without_and_with_the_hole_e": [-1.28, -0.87], "species'_gain_of_bader_electrons_with_the_hole": 0.19, "correction_for_the_hole's_images_already_included_eV": 3.34}}, {"line": "N 1s", "atom": "N3", "which_is": "N in C7H12HfNO, bonded to 2 C and Hf", "atoms_like_it_with_itself": 1, "bond_lengths_ang": {"C": [1.45, 1.45], "Hf": [2.2]}, "hydrogen_bonds": ["accepted from O, 1.71 Å from the H"], "height_over_the_clean_face's_outermost_heavy_atom_ang": 1.8, "binding_energy_eV": {"r²SCAN": 402.33, "HSE06": 402.39, "PBEsol": 402.51}, "shifts": [{"from": "free HfCp(NMe2)3's N bonded to 2 C and Hf (the mean of 3 such atoms, at 402.88 eV in r²SCAN, which lie from 402.71 to 402.98)", "eV": {"r²SCAN": -0.55, "HSE06": -0.48, "PBEsol": -0.57}, "initial-state_part_in_r²SCAN_eV": 0.37, "final-state_part_in_r²SCAN_eV": -0.92}], "in_r²SCAN": {"bader_charge_without_and_with_the_hole_e": [-1.28, -1.2], "species'_gain_of_bader_electrons_with_the_hole": 0.2, "correction_for_the_hole's_images_already_included_eV": 3.48}}, {"line": "C 1s", "atom": "C4", "which_is": "C in C7H12HfNO, bonded to 3 H and N", "atoms_like_it_with_itself": 2, "bond_lengths_ang": {"H": [1.09, 1.1, 1.1], "N": [1.45]}, "height_over_the_clean_face's_outermost_heavy_atom_ang": 2.9, "binding_energy_eV": {"r²SCAN": 290.27, "HSE06": 290.32, "PBEsol": 290.23}, "shifts": [{"from": "free HfCp(NMe2)3's C bonded to 3 H and N", "eV": {"r²SCAN": -0.48, "HSE06": -0.45, "PBEsol": -0.5}, "initial-state_part_in_r²SCAN_eV": 0.42, "final-state_part_in_r²SCAN_eV": -0.9}], "in_r²SCAN": {"bader_charge_without_and_with_the_hole_e": [0.36, -0.77], "species'_gain_of_bader_electrons_with_the_hole": 0.14, "correction_for_the_hole's_images_already_included_eV": 3.61}}, {"line": "C 1s", "atom": "C5", "which_is": "C in C7H12HfNO, bonded to H, 2 C and Hf", "atoms_like_it_with_itself": 5, "bond_lengths_ang": {"H": [1.08], "C": [1.41, 1.41], "Hf": [2.56]}, "height_over_the_clean_face's_outermost_heavy_atom_ang": 3.6, "binding_energy_eV": {"r²SCAN": 289.65, "HSE06": 289.77, "PBEsol": 289.69}, "shifts": [{"from": "free HfCp(NMe2)3's C bonded to H, 2 C and Hf", "eV": {"r²SCAN": -0.28, "HSE06": -0.26, "PBEsol": -0.29}, "initial-state_part_in_r²SCAN_eV": 0.6, "final-state_part_in_r²SCAN_eV": -0.88}], "in_r²SCAN": {"bader_charge_without_and_with_the_hole_e": [-0.06, -1.25], "species'_gain_of_bader_electrons_with_the_hole": 0.18, "range_of_the_like_atoms'_initial-state_shifts_from_this_one_eV": [-0.05, 0.06], "correction_for_the_hole's_images_already_included_eV": 3.64}}, {"line": "O 1s", "atom": "O6", "which_is": "surface O bonded to H and 2 Zr, and to Hf of the species", "atoms_like_it_with_itself": 1, "bond_lengths_ang": {"H": [0.96], "Zr": [2.29, 2.37], "species Hf": [2.19]}, "height_over_the_clean_face's_outermost_heavy_atom_ang": 0.2, "binding_energy_eV": {"r²SCAN": 537.26, "HSE06": 537.3, "PBEsol": 537.24}, "shifts": [{"from": "the substrate's own line", "eV": {"r²SCAN": 2.23, "HSE06": 2.25, "PBEsol": 2.1}, "initial-state_part_in_r²SCAN_eV": 1.2, "final-state_part_in_r²SCAN_eV": 1.03}], "in_r²SCAN": {"bader_charge_without_and_with_the_hole_e": [-1.36, -0.85], "correction_for_the_hole's_images_already_included_eV": 3.25}}, {"line": "Zr 3d5/2", "atom": "Zr7", "which_is": "surface Zr bonded to 6 O, and to O of the species", "atoms_like_it_with_itself": 1, "bond_lengths_ang": {"O": [2.02, 2.1, 2.13, 2.15, 2.19, 2.29], "species O": [2.27]}, "height_over_the_clean_face's_outermost_heavy_atom_ang": -1.1, "doubt": "Its energy was slow to settle, probably as electrons drifted into a level that the hole pulls down. So every functional's value may include some or all of that transfer, and a measured line may be split, or lie higher. ", "binding_energy_eV": {"r²SCAN": 186.41, "HSE06": 186.48, "PBEsol": 186.05}, "shifts": [{"from": "the substrate's own line", "eV": {"r²SCAN": -0.21, "HSE06": -0.19, "PBEsol": -0.2}, "initial-state_part_in_r²SCAN_eV": -0.32, "final-state_part_in_r²SCAN_eV": 0.11}], "in_r²SCAN": {"bader_charge_without_and_with_the_hole_e": [2.65, 2.7], "correction_for_the_hole's_images_already_included_eV": 3.14}}, {"line": "O 1s", "atom": "O8", "which_is": "surface O bonded to 2 Zr, and to Hf of the species", "atoms_like_it_with_itself": 1, "bond_lengths_ang": {"Zr": [2.06, 2.19], "species Hf": [2.11]}, "height_over_the_clean_face's_outermost_heavy_atom_ang": -0.7, "binding_energy_eV": {"r²SCAN": 534.62, "HSE06": 534.63, "PBEsol": 534.77}, "shifts": [{"from": "the substrate's own line", "eV": {"r²SCAN": -0.4, "HSE06": -0.42, "PBEsol": -0.36}, "initial-state_part_in_r²SCAN_eV": -0.47, "final-state_part_in_r²SCAN_eV": 0.07}], "in_r²SCAN": {"bader_charge_without_and_with_the_hole_e": [-1.3, -0.8], "correction_for_the_hole's_images_already_included_eV": 3.18}}, {"line": "O 1s", "atom": "O9", "which_is": "surface O bonded to 2 Zr, and to Hf of the species", "atoms_like_it_with_itself": 1, "bond_lengths_ang": {"Zr": [2.02, 2.11], "species Hf": [2.26]}, "height_over_the_clean_face's_outermost_heavy_atom_ang": -0.3, "binding_energy_eV": {"r²SCAN": 535.0, "HSE06": 535.02, "PBEsol": 535.12}, "shifts": [{"from": "the substrate's own line", "eV": {"r²SCAN": -0.03, "HSE06": -0.02, "PBEsol": -0.01}, "initial-state_part_in_r²SCAN_eV": -0.1, "final-state_part_in_r²SCAN_eV": 0.07}], "in_r²SCAN": {"bader_charge_without_and_with_the_hole_e": [-1.3, -0.8], "correction_for_the_hole's_images_already_included_eV": 3.17}}], "agreement_of_the_functionals": {"shifts_whose_sign_they_agree_on": 9, "shifts_whose_sign_they_disagree_on": 0, "other_shifts_within_0.1_eV_of_zero_in_one_or_more": 1, "their_mean_span": "0.06 eV, or 6% of the shifts' mean size"}, "clean_face's_top_atoms'_binding_energies_in_r²SCAN_eV": ["O bonded to H and 2 Zr, 0.0 Å deep: 536.23", "Zr bonded to 6 O, 1.2 Å deep: 186.58", "Zr bonded to 7 O, 1.5 Å deep: 186.75", "O bonded to 2 Zr, 0.3 Å deep: 534.55", "O bonded to 3 Zr, 1.8 Å deep: 534.93", "O bonded to 4 Zr, 2.6 Å deep: 535.42", "O bonded to H and 2 Zr, 0.7 Å deep: 536.41"], "structure": {"about": "In Å, with z along the outward normal. The atoms with lines are numbered, and the rest of the species and the slab's nearest atoms follow.", "cell_ang": [[10.255, 0.0, 0.0], [0.0, 10.464, 0.0], [0.0, 0.0, 26.0]], "atoms": ["Hf1 0.00 0.00 0.00", "O2 -1.64 1.21 -0.34", "N3 -1.46 -1.51 0.68", "C4 -2.43 -1.23 1.72", "C5 0.48 -0.26 2.50", "O6 1.61 -1.14 -0.97", "Zr7 -2.54 0.42 -2.28", "O8 -0.69 -0.68 -1.88", "O9 1.09 1.39 -1.41", "C 1.74 -0.25 1.88", "C 1.94 1.04 1.33", "C 0.80 1.82 1.61", "C -0.11 1.01 2.33", "H 0.04 -1.11 3.01", "H 2.44 -1.07 1.84", "H 2.82 1.37 0.79", "H 0.63 2.84 1.29", "H -1.08 1.31 2.70", "C -1.03 -2.89 0.79", "H -1.88 -3.58 0.65", "H -0.26 -3.14 0.06", "H -0.60 -3.12 1.79", "H -2.02 -1.33 2.74", "H -2.85 -0.23 1.62", "H -3.27 -1.93 1.65", "H -2.32 1.41 0.31", "H 2.19 -1.79 -0.57", "H -2.67 -1.50 -0.52", "Zr 2.55 0.40 -2.39", "O -4.11 1.42 -1.48", "Zr 0.38 -2.26 -2.65", "O -1.31 1.96 -2.98", "Zr 0.43 2.97 -2.65", "O -3.39 -1.20 -1.17", "O -3.15 -1.06 -3.71", "O 1.25 -3.70 -1.46", "O -3.62 1.49 -3.99", "H -2.72 3.35 -0.85", "H 2.33 3.44 -0.76", "H -0.13 5.17 -1.30", "O 1.49 1.47 -3.99", "O 1.95 -1.08 -3.66", "O 1.70 4.03 -1.16", "O -0.37 -1.53 -4.58", "O 4.31 -0.63 -1.75", "H 4.97 0.03 -1.41", "O -1.31 -3.36 -2.95", "O -3.97 -3.81 -1.44", "O 3.74 1.96 -2.88", "O -3.38 3.99 -1.16"]}, "run_times": ["the ground state of a slab in VASP, in PBEsol and then r²SCAN and then HSE06, with its answer to a field (141 atoms): 4,072 s on 16 vCPUs (AMD EPYC).", "a core hole of a slab in VASP, in PBEsol and then r²SCAN and then HSE06, 9 runs (141 atoms): 1,375 to 2,265 s each on 16 vCPUs (AMD EPYC, Intel Xeon)."]}